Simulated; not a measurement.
{"series": "Core levels after adsorption of the hydrides of Si, P, S and Cl on bare Ru(0001)", "what_changes": "the element", "about": "These values are gathered from the members' own records, and the series may have further members that aren't given here. A pair of members is compared in the methods that have both. The methods disagree on it if two put it in opposite orders, each by more than any stated margin, and it's otherwise too close to tell if one is within that margin. Signs are counted likewise. A percentage is null where the mean size is within the margin. Agreement between methods doesn't show that they're right.", "quantities": [{"quantity": "shift of the named atom's line from the free molecule's, in eV", "methods_and_checks": ["Plane-wave PAW DFT in VASP 6.6.1, as the difference of total energies with and without a core hole, corrected on a surface for the hole's periodic images. Each functional takes the same structure, which r²SCAN+rVV10 in our DFT code relaxed, mostly from a learned potential's proposal. Each element's binding energies are tied to one measured line, so the functionals' agreement on their size shows little, and it's their changes between members that test them. The runs have a frozen core, and on our test molecules r²SCAN's 2p shifts of Al, Si, P and S were on average 6 to 7% larger than all-electron PySCF's, by up to 0.6 eV, and some metals' were off by as large a share or more. A small shift whose initial- and final-state parts nearly cancel can be off by a larger one. A member with unlike atoms of an element gives the sort that its note names. Unless the quantity names an element, that atom can be of another element from one member to the next, as the one that binds comes first. Outside metals each face has its own zero, its vacuum level, so a change of binding energy between faces includes that of their potentials, and spectra wouldn't show it as it stands. Members can differ in their site and coverage, and their own records have the known errors."], "members": [{"member": "PH3", "note": "2p3/2 of P in PH3, bonded to 3 H, and to Ru of the surface; counted from free PH3's P bonded to 3 H; its sort is unchecked against measurements", "r²SCAN": -1.34, "RPBE": -1.54, "PBEsol": -1.32}, {"member": "H2S", "note": "2p3/2 of S in H2S, bonded to 2 H, and to 2 Ru of the surface; counted from free H2S's S bonded to 2 H", "r²SCAN": -0.92, "RPBE": -1.17, "PBEsol": -0.87}, {"member": "HCl", "note": "2p3/2 of Cl in HCl, bonded to H, and to Ru of the surface; counted from free HCl's Cl bonded to H", "r²SCAN": -1.86, "RPBE": -2.09, "PBEsol": -1.85}], "agreement": {"margin": 0.1, "all methods": {"on_each_member's_sign": {"agree": 3, "disagree": 0}, "on_each_pair's_order": {"agree": 3, "disagree": 0}}, "RPBE against r²SCAN": {"on_each_member's_sign": {"agree": 3, "disagree": 0}, "on_each_pair's_order": {"agree": 3, "disagree": 0}, "mean_difference": -0.227, "mean_absolute_difference_as_percent_of_the_mean_size": 16.5, "mean_absolute_difference_in_changes_between_members_as_percent_of_their_mean_size": 5.3}, "PBEsol against r²SCAN": {"on_each_member's_sign": {"agree": 3, "disagree": 0}, "on_each_pair's_order": {"agree": 3, "disagree": 0}, "mean_difference": 0.0267, "mean_absolute_difference_as_percent_of_the_mean_size": 1.9, "mean_absolute_difference_in_changes_between_members_as_percent_of_their_mean_size": 4.3}}}, {"quantity": "shift from the substrate's own line, of a surface atom that the species has changed, in eV", "methods_and_checks": ["Plane-wave PAW DFT in VASP 6.6.1, as the difference of total energies with and without a core hole, corrected on a surface for the hole's periodic images. Each functional takes the same structure, which r²SCAN+rVV10 in our DFT code relaxed, mostly from a learned potential's proposal. Each element's binding energies are tied to one measured line, so the functionals' agreement on their size shows little, and it's their changes between members that test them. The runs have a frozen core, and on our test molecules r²SCAN's 2p shifts of Al, Si, P and S were on average 6 to 7% larger than all-electron PySCF's, by up to 0.6 eV, and some metals' were off by as large a share or more. A small shift whose initial- and final-state parts nearly cancel can be off by a larger one. A member with unlike atoms of an element gives the sort that its note names. Unless the quantity names an element, that atom can be of another element from one member to the next, as the one that binds comes first. Outside metals each face has its own zero, its vacuum level, so a change of binding energy between faces includes that of their potentials, and spectra wouldn't show it as it stands. Members can differ in their site and coverage, and their own records have the known errors."], "members": [{"member": "PH3", "note": "3d5/2 of surface Ru bonded to 9 Ru, and to P of the species; its sort is unchecked against measurements", "r²SCAN": -0.28, "RPBE": -0.27, "PBEsol": -0.28}, {"member": "H2S", "note": "3d5/2 of surface Ru bonded to 9 Ru, and to S of the species", "r²SCAN": -0.26, "RPBE": -0.25, "PBEsol": -0.24}, {"member": "HCl", "note": "3d5/2 of surface Ru bonded to 9 Ru, and to Cl of the species", "r²SCAN": -0.28, "RPBE": -0.27, "PBEsol": -0.24}], "agreement": {"margin": 0.1, "all methods": {"on_each_member's_sign": {"agree": 3, "disagree": 0}, "on_each_pair's_order": {"agree": 0, "disagree": 0, "too_close_to_tell": 3}}, "RPBE against r²SCAN": {"on_each_member's_sign": {"agree": 3, "disagree": 0}, "on_each_pair's_order": {"agree": 0, "disagree": 0, "too_close_to_tell": 3}, "mean_difference": 0.01, "mean_absolute_difference_as_percent_of_the_mean_size": 3.7, "mean_absolute_difference_in_changes_between_members_as_percent_of_their_mean_size": null}, "PBEsol against r²SCAN": {"on_each_member's_sign": {"agree": 3, "disagree": 0}, "on_each_pair's_order": {"agree": 0, "disagree": 0, "too_close_to_tell": 3}, "mean_difference": 0.02, "mean_absolute_difference_as_percent_of_the_mean_size": 7.3, "mean_absolute_difference_in_changes_between_members_as_percent_of_their_mean_size": null}}}]}